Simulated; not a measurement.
{"title": "A matched pair for the selective deposition of TaN: Ta(NMe₂)₅, with no inhibitor, on Cu(111) and on SiO₂", "precursor": "Ta(NMe₂)₅ [pentakis(dimethylamido)tantalum]", "series": ["Selective deposition: Ta(NMe₂)₅ [pentakis(dimethylamido)tantalum], with no inhibitor, on two surfaces. The first is each member in turn, and the second is amorphous SiO₂ with 4.1 OH per nm²", "Selective deposition: each precursor, with no inhibitor, on two surfaces. The first is bare Cu(111), and the second is amorphous SiO₂ with 4.1 OH per nm²", "Selective deposition: Ta(NMe₂)₅ [pentakis(dimethylamido)tantalum], with no inhibitor, on two surfaces. The first is bare Cu(111), and the second is each member in turn"], "method": "Plane-wave PAW DFT, on periodic slabs. Learned potentials quenched any glass and proposed the poses and paths, and r²SCAN+rVV10 refined the lowest, so it gives the structures, bond lengths and charges. The other functionals' energies are single points on those structures, with hybrids only where the slab has a gap. A lower pose or path may exist, and only a few sorts of first reaction were searched.", "known_errors": "Such calculations failed our test of whether they predict a measured selectivity. A kinetic rule, which we fixed beforehand, turned their energies into a call of growth on one surface, on the other, or with no selectivity. It was right for 22 of 50 published cases (44%), where always saying “no selectivity” is right for 25. Of the 25 selective cases it got 6 and had 3 backwards, and it called 9 of the other 25 selective. Where all the functionals agreed it was right for 19 of 38. On 24 further cases it got 11, as does that same guess. This tests the slabs, the energies and that rule together, and says nothing of any one energy's accuracy. The simpler comparisons of rates that are given here weren't tested themselves, and neither they nor the methods' agreement should be read as a forecast of whether or where a film grows. Each surface is one small, ideal patch, which is taken to stay as it is. A rate is that of the most reactive site that was found, however scarce, so a face with few such sites can seem as reactive as one with many. Steps, grain boundaries, dirt, later reactions, the precursor's decomposition in the gas and the growth of nuclei are left out, so a ratio of first steps' rates isn't a film's selectivity. This method's transition states missed our check against measurements: r²SCAN+rVV10 put 18 of 19, mostly of small molecules on silicon and metals, lower against the gas than experiments do, and was off by 0.38 eV on average (76% of their mean size, or 3.7 decades in a rate at 250 °C), and rev-vdW-DF2 by 0.30 eV (59%). A second check judged r²SCAN+rVV10's mean errors by pass marks that we fixed beforehand. Its measurements are mostly of small molecules, and its desorptions mostly of weakly bound ones, near 200 K. The 55 free-energy barriers to desorption from metals were 22% off, mostly too high, which passes, but is no better than guessing one value for all (rev-vdW-DF2 was 30% off, mostly too low, and misses). Without Au and Ag r²SCAN+rVV10's error is 32%, which would miss. The 31 on bare oxides and graphite were 18% off, which passes (rev-vdW-DF2 was 29% off, and misses). The 20 prefactors of desorption were 1.5 decades off, mostly too high, which only just passes, but is no better than guessing one value for all. The 16 free-energy barriers to a first reaction on metals were 26% off, mostly too low, which misses (rev-vdW-DF2 was 26% off, mostly too low, and misses). The 14 free-energy barriers to a layer's decomposition on metals were 51% off, mostly too high, which misses, and is no better than guessing one value for all (rev-vdW-DF2 was 50% off, and misses). The worst was four times too high, in a perfect layer that left its fragments no free site, and 3 more layers gave no value. The 10 chances that a precursor reacts at a collision were 4.2 decades off, too high in 8, which misses, and is no better than guessing one value for all (rev-vdW-DF2 was 4.0 decades off, too high in 8, and misses). About half of those references are our estimates from the dose that saturates a face, whereas the calculation is for its best site. The 12 chances that H₂ or CH₄ reacts at a collision with a metal were 1.6 decades off, too high in 12, which passes (rev-vdW-DF2 was 1.0 decades off, too high in 10, and passes). The 43 full layers' densities were 27% off, which misses. On metals the outcome was right for 42 of 43 molecules that react on heating, and 18 of 27 that leave whole, which misses. Another 5 of its slowest cases hadn't ended. No rate was checked for a precursor of Mo, Ru or Hf, on a native oxide, or for any precursor on a layer. The SiO₂ slab isn't in its lowest form. The values here count from the slab as it was prepared, unless they say otherwise.", "definitions": "Energies are electronic ones, in eV, with no zero-point term. A binding energy, a top and a reaction energy count from the surface and the molecule apart, and are negative where they lie lower. A reaction's top is its highest saddle, or what stands in for one, and its products may lie higher still. Its barrier is that top above the whole molecule's bound state, as it's given. No barrier was searched between that state and the gas or a path's start, so the desorption barrier is taken as the binding's size. A reaction's values are those of the site where its path was followed, and its product may lie lower at another. A table of the fastest reaction's rates takes each method's own fastest at each temperature. A star marks what is bound to the surface, and ·H a molecule or ligand that has taken up a hydrogen.", "rates": {"about": "Rates are by transition-state theory, from each named method's energies on r²SCAN+rVV10's structures, with a value for each temperature. The spread is the range of the methods' logarithms. rev-vdW-DF2 and optB88-vdW are close kin, so their agreement shows little. Gases are ideal, with their translation, rigid rotation, symmetry number and spin. Calculated vibrations are r²SCAN+rVV10's harmonic ones, of the whole molecule and of the surface's light atoms that it engages. A small imaginary one counts as real, and any under 50 cm⁻¹ is raised to that. Estimated vibrations come from a rule of ours, which turns a gas's rigid motions into soft vibrations and is fitted to calculated ones, so their prefactors are only typical ones. On 919 calculated states, most of them outside that fit, it misses the free energy's thermal part by 12% on average (about 13-fold in a rate at 280 °C), and by far more with bulky ligands, so it's shifted to match a like calculated state where there is one. Every site is taken to cover 0.2 nm², to match the calculated one, to ignore its neighbours and to trap each molecule that strikes it while it's empty. Desorption follows from that by detailed balance. “At once” marks a constant over kT/h, about 10¹³ s⁻¹, where this theory fails and no spread is given. A reaction's rate is how fast an unreacted site is converted for good, if that were its only reaction. A product can fall back until its by-product leaves, or until a further step uses it up, which is assumed to take a second. Only the time that a site spends unreacted is counted, so a rate can exceed that step's. An H atom that splits off an arriving molecule on a metal is assumed not to return. The rate includes the wait for a molecule, so it can't exceed the collisions, and methods that all reach that limit may still differ on the barrier. Tunnelling, other conformers and a weakly bound molecule's free gliding are left out, so the spread isn't the whole error. These are single steps on an ideal face, and not rates of growth.", "celsius": [150, 250, 350], "pressures_Pa": {"precursor": 10}}, "surfaces": {"Cu(111)": {"is": "bare Cu(111)", "work_function_eV": {"r²SCAN+rVV10": 4.93}}, "SiO₂": {"is": "amorphous SiO₂ with 4.1 OH per nm²", "note": "This is one patch of 1.5 nm² of one glass, whose sites differ from each other and from other patches'. It has strained small rings, and hollows about 5 Å deep.", "slab's_band_edges_from_the_vacuum_eV": {"r²SCAN+rVV10": {"highest_filled": -8.15, "lowest_empty": -1.93}, "HSE06-D3(BJ)": {"highest_filled": -9.09, "lowest_empty": -1.75}}}}, "precursor_on_the_clean_surfaces": {"Cu(111)": {"cell": "0.88 nm², 64 atoms before the gas, 4×4 k-points and 510 eV", "doubts": ["Some of these results are doubtful; see the notes after them."], "whole_molecule": {"held_by": "no bond or hydrogen bond, going by distances", "shortest_distances_Å": {"its H to the face's Cu": 2.33}, "bader_charge_of_the_bound_molecule_e": 0.0, "binding_energy_eV": {"r²SCAN+rVV10": -1.32, "rev-vdW-DF2": -1.03, "optB88-vdW": -1.34, "spread": "0.31 eV (23%)"}, "vibrations": "calculated", "desorption": {"log10_prefactor_per_second_at_250_C": 18.3, "log10_rate_constant_per_second": {"r²SCAN+rVV10": [2.8, 5.8, 7.8], "rev-vdW-DF2": [6.3, 8.6, 10.1], "optB88-vdW": [2.6, 5.6, 7.6], "spread": [3.7, 3.0, 2.5]}}}, "fastest_reaction_by_r²SCAN+rVV10_at_250_C": {"equation": "Ta(NMe₂)₅ → C₁₀H₂₉N₅Ta* + H*, by C–H scission", "doubts": ["Some of these results are doubtful; see the notes after them."], "sort": "scission of one of its C–H bonds", "lengths_at_its_top_Å": {"C–H, parting": 1.8}, "bader_charge_of_the_gas's_atoms_at_its_end_e": -0.24, "barrier_eV": {"r²SCAN+rVV10": 0.67, "rev-vdW-DF2": 0.69, "optB88-vdW": 0.75, "spread": "0.08 eV (12%)"}, "top_eV": {"r²SCAN+rVV10": -0.65, "rev-vdW-DF2": -0.34, "optB88-vdW": -0.59, "spread": "0.31 eV (48%)"}, "reaction_energy_eV": {"r²SCAN+rVV10": -0.87, "rev-vdW-DF2": -0.47, "optB88-vdW": -0.72, "spread": "0.40 eV (46%)"}, "vibrations": "calculated", "log10_prefactor_per_second_at_250_C": 12.7, "notes_on_the_results": {"doubts": ["By r²SCAN+rVV10 at 250 °C its H could return within a second, so its rate holds only if that H is carried off.", "On its path the molecule comes near its periodic image, so the values include that contact."]}}, "log10_rate_of_the_fastest_reaction_per_site_per_second": {"r²SCAN+rVV10": [4.1, 4.0, 3.8], "rev-vdW-DF2": [3.2, 2.3, 1.7], "optB88-vdW": [4.0, 4.0, 3.5], "spread": [0.9, 1.7, 2.1]}, "other_reactions": [{"equation": "Ta(NMe₂)₅ → Ta(NMe₂)₄* + NMe₂*", "doubts": ["Some of these results are doubtful; see the notes after them."], "r²SCAN+rVV10": {"top_eV": -0.1, "reaction_energy_eV": -0.8}, "notes_on_the_results": {"doubts": ["At 250 °C its product mostly falls back.", "On its path the molecule comes near its periodic image, so the values include that contact."]}}], "notes_on_the_results": {"doubts": ["The bound molecule comes within 2.6 Å of its periodic image, so its energy includes that contact."]}}, "SiO₂": {"cell": "1.45 nm², 101 atoms before the gas, 1×1 k-points and 540 eV", "whole_molecule": {"held_by": "2 hydrogen bonds between its N and the face's H", "shortest_distances_Å": {"its N to the face's H": 1.66}, "its_most_stretched_bond": "Ta–N, by 6%", "bader_charge_of_the_bound_molecule_e": 0.17, "binding_energy_eV": {"r²SCAN+rVV10": -1.24, "rev-vdW-DF2": -1.12, "optB88-vdW": -1.49, "HSE06-D3(BJ)": -1.28, "ωB97M-V": -1.2, "spread": "0.37 eV (30%)"}, "vibrations": "calculated", "desorption": {"log10_prefactor_per_second_at_250_C": 19.8, "log10_rate_constant_per_second": {"r²SCAN+rVV10": [5.8, 8.5, 10.3], "rev-vdW-DF2": [7.3, 9.7, 11.3], "optB88-vdW": [2.9, 6.1, 8.3], "HSE06-D3(BJ)": [5.3, 8.1, 10.0], "ωB97M-V": [6.3, 8.9, 10.6], "spread": [4.4, 3.6, 3.0]}}}, "fastest_reaction_by_r²SCAN+rVV10_at_250_C": {"equation": "O–H* + Ta(NMe₂)₅ → O–Ta(NMe₂)₄* + HNMe₂", "doubts": ["Some of these results are doubtful; see the notes after them."], "sort": "exchange of its NMe₂ with the face's O–H", "lengths_at_its_top_Å": {"O–H, parting": 1.13, "H–N, forming": 1.36, "Ta–O, forming": 3.22}, "barrier_eV": {"r²SCAN+rVV10": 0.02, "rev-vdW-DF2": 0.03, "optB88-vdW": 0.03, "HSE06-D3(BJ)": 0.04, "ωB97M-V": 0.05, "spread": "0.03 eV"}, "top_eV": {"r²SCAN+rVV10": -1.22, "rev-vdW-DF2": -1.09, "optB88-vdW": -1.46, "HSE06-D3(BJ)": -1.24, "ωB97M-V": -1.15, "spread": "0.37 eV (30%)"}, "reaction_energy_with_the_by_product_in_the_gas_eV": {"r²SCAN+rVV10": -1.57, "rev-vdW-DF2": -1.45, "optB88-vdW": -1.75, "HSE06-D3(BJ)": -1.73, "ωB97M-V": -1.64, "spread": "0.30 eV (19%)"}, "vibrations": "calculated", "log10_prefactor_per_second_at_250_C": 12.9, "notes_on_the_results": {"doubts": ["Another proposed path, which might be lower, came to nothing in DFT."]}}, "log10_rate_of_the_fastest_reaction_per_site_per_second": {"r²SCAN+rVV10": [4.1, 4.1, 4.0], "rev-vdW-DF2": [4.1, 4.1, 4.0], "optB88-vdW": [4.1, 4.1, 4.0], "HSE06-D3(BJ)": [4.1, 4.1, 4.0], "ωB97M-V": [4.1, 4.1, 4.0], "spread": [0.0, 0.0, 0.0]}}}, "comparison": {"about": "These are calculated steps on ideal slabs, and no forecast of whether or where a film grows, even where the methods agree. A rule that we built on such steps called 22 of 50 published cases of selective deposition rightly (44%), where always saying “no selectivity” gets 25. What follows comes from the same states as the rates above. The precursor's uptake is how often an empty site gains it for at least a second. Where the bound molecule stays that long, every collision is assumed to count, less any that a calculated saddle before that state turns back. Otherwise it's the collisions times the chance of its likeliest reaction that leaves its central atom there. It has a range where a product can fall back or carry that atom off, or where the whole molecule, if it ignored its neighbours, would fill most sites but leaves within a second, as the further step that uses that state up takes a second or no time. Where r²SCAN+rVV10 has a by-product leave within that second, its calculated exit is the further step, and gives no range.", "log10_of_the_precursor's_uptake_on_Cu(111)_over_that_on_SiO₂": {"r²SCAN+rVV10": [0.0, 0.0, -0.2], "rev-vdW-DF2": [-0.9, -1.8, -2.3], "optB88-vdW": [0.0, -0.1, -0.5], "spread": [0.9, 1.8, 2.1]}, "at_250_C": "By r²SCAN+rVV10, on Cu(111) the precursor is taken up by reacting (Ta(NMe₂)₅ → C₁₀H₂₉N₅Ta* + H*, by C–H scission), at about 10^4 s⁻¹. On Cu(111) that holds only if the H that it loses doesn't return, which is unlikely unless it reacts further, as the step is uphill in free energy even with that H gone as H₂. On SiO₂ the precursor is taken up by reacting (O–H* + Ta(NMe₂)₅ → O–Ta(NMe₂)₄* + HNMe₂), at about 10^4 s⁻¹. Its calculated uptake is within tenfold on the two by r²SCAN+rVV10 and optB88-vdW, but at least tenfold faster on SiO₂ by rev-vdW-DF2. It's over 1 s⁻¹ on both by all 3 methods."}, "run_times": {"about": "Measured hours of all the calculations that this pair draws on, most of which other records share. A card is a GPU.", "programs": ["dft", "dft", "PET-MAD-S 1.6.0", "dft-python", "simple-dftd3 1.7"], "r²SCAN+rVV10": {"core_hours": 801.45}, "rev-vdW-DF2": {"core_hours": 35.74}, "optB88-vdW": {"core_hours": 34.96}, "HSE06-D3(BJ)": {"core_hours": 6.73}, "ωB97M-V": {"core_hours": 11.7, "card_hours": 0.01}, "searches, and other runs": {"core_hours": 192.3, "card_hours": 0.06}}}